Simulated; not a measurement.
{"material": "amorphous SiO₂/largely crystalline HfO₂ with an oxide layer of 75% Zr and 25% Ca", "family": "dipole layers between amorphous silica and largely crystalline hafnia", "design": {"dopant": "Zr", "codopant": "Ca", "share": 25}, "added_cations_1e14_per_cm2": {"Ca": 1.81, "Zr": 5.44}, "method": "Learned potentials made this structure. NEP89 quenched the two films, and PET-MAD relaxed them, and then, with every mass set to 25 u, melted the middle of the stack at 5000 K, held it at 3200 K for 4.5 ps, cooled it to 1400 K in 9 ps and then to 100 K, and relaxed it. r²SCAN at 500 eV (PAW, Γ point, dipole correction) then relaxed it for up to 12 steps, towards 0.12 eV/Å. Atoms tagged 0 stayed where the potentials put them, and those tagged 2 moved as one body. The undoped stacks' and crystalline oxides' values were calculated beforehand in the DFT code, with the same PAW files. A threshold shift is the vacuum step of a blank, which is the same stack with a layer of HfO₂, less this stack's.", "check_against_measurements": "This method missed its check: for six elements, differences between mean shifts were 0.32 V off, where 0.25 was allowed and predicting no change gives 0.44. That supports a large change's direction, and not its size. The other quantities are unchecked. No measured shift was compared for Ca. No measured shift was compared for Zr.", "limits": "There is no silicon channel, gate metal or fixed charge, and the layer was put at the interface by hand. The potentials have no explicit long-range electrostatics. PET-MAD's energies favour large dipoles more than r²SCAN's do, so it probably exaggerates differences between layers. The slab's free faces can set its gap. The melt's height is fixed by an assumed volume for each oxide, which the added thickness mostly repeats.", "note": "This is one small glass. Its step scatters from glass to glass by 0.6 to 1.2 V, depending on the layer, so only the mean of many is a prediction. A state's shares are as the DFT code divides it among the atoms, and another division would give other shares.", "zero_of_the_shifts": "The blank only adds HfO₂ to HfO₂, which should shift nothing, yet its vacuum step lies 0.26 ± 0.05 V from that of the stack with no layer, for an unknown cause. So the zero of these shifts is unsure by about that much, and those from the blank were mostly more negative than the measured ones.", "threshold_shift_of_all_cells_V": {"mean": -0.308, "standard_error": 0.065, "cells": 126, "mean_from_the_stack_with_no_layer": -0.053}, "r2SCAN": {"vacuum_step_hafnia_less_silica_eV": -1.353, "slab_gap_eV": 4.113, "highest_filled_state_shares": {"O": 0.95, "Si": 0.0, "Hf": 0.04, "Ca": 0.0, "Zr": 0.0}, "lowest_empty_state_shares": {"O": 0.33, "Si": 0.01, "Hf": 0.08, "Ca": 0.0, "Zr": 0.58}, "threshold_shift_V": 0.087, "largest_force_left_eV_per_angstrom": 0.618, "dopants": {"Ca": {"effective_coordination_number": 5.18, "oxygen_bond_angstrom": 2.356, "share_of_its_oxygens_on_Si": 0.55, "share_of_its_oxygens_on_Hf": 0.64}, "Zr": {"effective_coordination_number": 5.35, "oxygen_bond_angstrom": 2.085, "share_of_its_oxygens_on_Si": 0.44, "share_of_its_oxygens_on_Hf": 0.6}}, "Si_O_Si_bridges": 41, "oxygens_on_one_Si": 14, "O_O_bonds": 0}, "structure_from_the_learned_potentials": {"cell_angstrom": [10.5, 10.5, 29.0], "elements": "O O Si O O O O O O Si Si O Si Si Si O O O Si O O O Si O O O Si Si O O Si O O O Si O Si O O Si O O O O O Si O Si O Si Si O O Si Si Si O O O O O Si O O O O Si Si O O O O Hf O O Hf Hf O O Hf O O O Hf O O O O O O O O O Hf O O O Hf Hf O O Hf O Hf O O Hf O Hf O Hf O O O Hf O Hf Hf O O O O O Hf Hf O Hf Hf Hf Hf O O O O O O Hf O O O O Hf O O O Ca Zr Ca Zr O O O O Zr Zr O O O O O Zr O O Zr O O", "tags": "0111101110000010111110111110000101101110001000100110001101101110110101012112212111112221121122221122211112222121211112222211211211111122112222221111111111111111111111", "positions_angstrom": [[4.499, 5.243, 8.068], [1.933, 2.677, 9.779], [6.564, 4.227, 11.688], [7.523, 0.453, 11.996], [3.545, 8.67, 12.24], [5.368, 9.921, 7.897], [9.58, 4.548, 15.862], [6.006, 1.062, 9.915], [9.556, 5.078, 10.91], [0.792, 3.009, 8.718], [7.914, 2.068, 6.444], [8.447, 5.785, 8.577], [2.76, 0.124, 5.704], [0.438, 2.083, 5.933], [8.846, 6.287, 10.06], [2.792, 8.955, 5.29], [5.833, 0.184, 17.752], [9.863, 7.558, 10.273], [9.971, 8.311, 11.726], [2.244, 2.985, 16.198], [0.68, 7.805, 12.718], [0.823, 3.657, 5.549], [4.266, 8.579, 10.796], [3.905, 2.771, 11.344], [6.319, 7.59, 13.368], [7.635, 3.395, 10.829], [2.58, 3.585, 10.943], [3.788, 9.513, 8.091], [1.086, 4.467, 7.999], [6.609, 2.054, 5.439], [2.963, 7.455, 6.121], [4.454, 7.12, 10.122], [4.731, 3.863, 5.814], [7.271, 5.295, 12.746], [4.395, 5.562, 9.694], [4.02, 1.155, 5.285], [0.245, 5.686, 15.828], [9.986, 9.902, 11.704], [0.92, 6.057, 17.256], [8.201, 5.135, 7.12], [9.337, 1.757, 5.691], [6.716, 5.608, 6.551], [9.68, 2.568, 12.208], [8.079, 3.522, 7.148], [2.84, 0.066, 7.323], [6.01, 0.874, 8.313], [5.537, 4.829, 10.61], [5.057, 2.26, 5.971], [9.622, 5.495, 6.35], [9.258, 3.46, 10.914], [4.583, 2.347, 12.721], [3.342, 8.028, 7.598], [1.396, 0.926, 5.243], [5.08, 5.308, 6.538], [0.408, 8.2, 14.266], [7.402, 6.91, 12.384], [7.493, 1.018, 7.634], [10.12, 9.65, 14.453], [3.867, 2.142, 17.935], [1.676, 6.366, 6.138], [2.987, 4.996, 10.266], [6.042, 7.451, 14.993], [9.889, 2.924, 9.531], [4.261, 6.503, 5.74], [3.503, 9.51, 9.696], [7.43, 6.782, 10.75], [0.707, 5.04, 6.487], [6.1, 0.257, 11.328], [0.707, 1.94, 7.515], [1.696, 3.695, 12.284], [5.08, 1.998, 7.584], [5.76, 9.21, 11.024], [9.047, 4.672, 22.218], [5.706, 10.136, 20.177], [7.28, 8.583, 18.695], [3.796, 2.086, 23.323], [7.296, 2.086, 23.325], [0.401, 1.264, 17.624], [5.545, 6.035, 23.698], [8.729, 8.572, 17.255], [1.286, 9.936, 19.877], [3.688, 7.667, 17.862], [8.023, 1.212, 14.604], [5.198, 8.898, 18.504], [0.292, 8.809, 21.942], [9.048, 3.23, 23.747], [3.795, 8.808, 21.939], [9.313, 7.185, 18.752], [4.962, 0.777, 12.444], [3.8, 6.086, 21.74], [3.668, 2.712, 14.016], [2.649, 10.36, 16.787], [7.29, 8.807, 21.94], [9.04, 9.921, 22.225], [7.294, 6.088, 21.74], [9.041, 0.786, 23.697], [1.813, 7.217, 19.514], [7.356, 6.642, 19.645], [5.543, 9.924, 22.228], [7.3, 3.558, 21.932], [2.045, 3.228, 23.741], [0.206, 1.094, 19.695], [0.23, 3.862, 18.355], [3.683, 6.191, 19.54], [8.859, 4.944, 20.086], [0.296, 6.089, 21.738], [5.548, 4.674, 22.216], [5.544, 0.79, 23.704], [0.292, 7.331, 23.328], [9.122, 10.196, 20.099], [3.794, 7.332, 23.328], [4.967, 0.062, 15.058], [9.04, 8.476, 23.752], [3.643, 4.954, 17.986], [6.702, 0.715, 15.949], [6.09, 2.109, 19.598], [7.276, 3.709, 19.178], [0.294, 2.085, 23.322], [2.043, 6.032, 23.694], [3.798, 3.556, 21.93], [2.044, 0.786, 23.695], [0.292, 0.838, 21.738], [7.171, 5.459, 18.134], [7.444, 0.49, 19.319], [7.29, 7.332, 23.329], [5.82, 5.936, 15.462], [0.24, 5.816, 19.304], [2.043, 9.92, 22.223], [3.775, 1.572, 15.969], [1.96, 8.9, 18.346], [5.724, 4.799, 20.13], [7.702, 2.948, 17.209], [8.82, 2.138, 19.333], [5.622, 2.371, 15.849], [3.801, 0.838, 21.741], [2.043, 8.475, 23.751], [4.212, 1.215, 19.669], [2.154, 2.02, 19.791], [7.291, 0.838, 21.741], [0.296, 3.558, 21.928], [5.541, 8.479, 23.757], [2.047, 4.672, 22.216], [9.044, 6.034, 23.696], [5.546, 3.232, 23.743], [1.874, 8.484, 14.918], [3.464, 6.192, 16.067], [3.527, 9.45, 14.066], [6.985, 4.114, 15.269], [2.311, 3.454, 18.303], [0.24, 9.083, 17.193], [1.441, 5.142, 14.833], [10.113, 7.089, 15.2], [8.334, 0.058, 17.296], [9.647, 2.78, 16.992], [9.166, 0.771, 13.004], [7.158, 8.323, 15.87], [5.936, 3.247, 12.842], [2.306, 0.675, 14.403], [5.39, 7.351, 19.807], [0.04, 1.982, 15.032], [1.568, 3.167, 14.222], [3.579, 9.911, 19.127], [4.52, 8.039, 15.134], [0.873, 0.16, 15.874], [8.739, 7.746, 12.679], [2.072, 4.789, 20.037]]}, "structure_after_r2SCAN": {"cell_angstrom": [10.5, 10.5, 29.0], "elements": "O O Si O O O O O O Si Si O Si Si Si O O O Si O O O Si O O O Si Si O O Si O O O Si O Si O O Si O O O O O Si O Si O Si Si O O Si Si Si O O O O O Si O O O O Si Si O O O O Hf O O Hf Hf O O Hf O O O Hf O O O O O O O O O Hf O O O Hf Hf O O Hf O Hf O O Hf O Hf O Hf O O O Hf O Hf Hf O O O O O Hf Hf O Hf Hf Hf Hf O O O O O O Hf O O O O Hf O O O Ca Zr Ca Zr O O O O Zr Zr O O O O O Zr O O Zr O O", "tags": "0111101110000010111110111110000101101110001000100110001101101110110101012112212111112221121122221122211112222121211112222211211211111122112222221111111111111111111111", "positions_angstrom": [[4.499, 5.243, 8.068], [2.083, 2.649, 9.576], [6.646, 4.299, 11.732], [7.857, 0.393, 11.585], [3.654, 8.59, 12.244], [5.368, 9.921, 7.897], [9.38, 4.105, 15.664], [6.036, 1.112, 9.879], [9.567, 5.079, 10.936], [0.792, 3.009, 8.718], [7.914, 2.068, 6.444], [8.447, 5.785, 8.577], [2.76, 0.124, 5.704], [0.438, 2.083, 5.933], [8.855, 6.264, 10.041], [2.792, 8.955, 5.29], [5.806, -0.388, 17.324], [9.867, 7.533, 10.169], [10.028, 8.226, 11.63], [1.969, 2.502, 15.822], [0.581, 7.37, 12.536], [0.823, 3.657, 5.549], [4.356, 8.593, 10.786], [4.037, 2.698, 11.149], [6.163, 7.563, 13.238], [7.751, 3.312, 11.089], [2.727, 3.528, 10.751], [3.788, 9.513, 8.091], [1.086, 4.467, 7.999], [6.609, 2.054, 5.439], [2.963, 7.455, 6.121], [4.574, 7.136, 10.107], [4.731, 3.863, 5.814], [7.38, 5.412, 12.712], [4.52, 5.581, 9.682], [4.02, 1.155, 5.285], [0.078, 5.202, 15.577], [10.342, 9.783, 11.665], [0.832, 5.565, 16.963], [8.201, 5.135, 7.12], [9.337, 1.757, 5.691], [6.716, 5.608, 6.551], [9.908, 2.552, 12.359], [8.079, 3.522, 7.148], [2.84, 0.066, 7.323], [6.01, 0.874, 8.313], [5.709, 4.833, 10.53], [5.057, 2.26, 5.971], [9.622, 5.495, 6.35], [9.372, 3.446, 11.054], [4.672, 2.359, 12.57], [3.342, 8.028, 7.598], [1.396, 0.926, 5.243], [5.08, 5.308, 6.538], [0.48, 7.676, 14.116], [7.372, 7.016, 12.29], [7.493, 1.018, 7.634], [10.265, 9.15, 14.327], [3.738, 1.58, 17.539], [1.676, 6.366, 6.138], [3.124, 5.0, 10.248], [5.998, 7.089, 14.82], [9.984, 2.894, 9.663], [4.261, 6.503, 5.74], [3.538, 9.503, 9.706], [7.44, 6.812, 10.673], [0.707, 5.04, 6.487], [6.31, 0.271, 11.232], [0.707, 1.94, 7.515], [1.74, 3.618, 12.005], [5.08, 1.998, 7.584], [5.852, 9.237, 10.989], [8.937, 4.006, 21.772], [5.555, 9.448, 19.712], [7.169, 7.995, 18.251], [3.686, 1.419, 22.877], [7.186, 1.42, 22.879], [0.432, 0.866, 17.317], [5.435, 5.368, 23.252], [8.734, 8.059, 16.919], [1.316, 9.312, 19.558], [3.46, 6.951, 17.488], [7.888, 0.414, 14.288], [5.087, 8.244, 17.802], [0.182, 8.143, 21.496], [8.938, 2.564, 23.301], [3.685, 8.142, 21.492], [9.198, 6.589, 18.404], [5.361, 0.913, 12.391], [3.69, 5.42, 21.293], [3.505, 2.494, 13.708], [2.689, 9.819, 16.216], [7.18, 8.141, 21.494], [8.93, 9.255, 21.779], [7.184, 5.422, 21.293], [8.931, 0.12, 23.251], [1.703, 6.598, 19.262], [7.221, 6.014, 19.177], [5.433, 9.258, 21.782], [7.19, 2.892, 21.485], [1.935, 2.562, 23.295], [0.091, 0.392, 19.301], [0.077, 3.355, 18.007], [3.585, 5.54, 19.092], [8.721, 4.316, 19.674], [0.186, 5.423, 21.292], [5.438, 4.008, 21.77], [5.434, 0.123, 23.258], [0.182, 6.665, 22.882], [9.053, 9.491, 19.652], [3.684, 6.666, 22.882], [4.916, -0.085, 14.754], [8.93, 7.81, 23.306], [3.486, 4.307, 17.554], [6.64, 0.588, 15.752], [5.963, 1.45, 19.188], [7.163, 3.024, 18.863], [0.184, 1.419, 22.875], [1.934, 5.366, 23.248], [3.688, 2.89, 21.483], [1.934, 0.12, 23.248], [0.182, 0.171, 21.292], [7.069, 4.746, 17.678], [7.308, -0.213, 18.956], [7.18, 6.666, 22.883], [5.423, 5.606, 14.977], [0.116, 5.225, 18.994], [1.934, 9.254, 21.776], [3.698, 1.369, 15.527], [1.867, 8.178, 18.032], [5.625, 4.169, 19.694], [7.588, 2.242, 16.829], [8.726, 1.495, 18.987], [5.486, 2.24, 15.514], [3.692, 0.171, 21.294], [1.934, 7.809, 23.304], [4.08, 0.531, 19.212], [2.05, 1.372, 19.418], [7.181, 0.172, 21.295], [0.186, 2.892, 21.481], [5.431, 7.813, 23.31], [1.938, 4.005, 21.77], [8.934, 5.368, 23.25], [5.436, 2.566, 23.296], [1.998, 7.658, 14.72], [3.216, 5.649, 15.653], [3.496, 9.104, 14.171], [6.865, 4.076, 15.463], [2.137, 2.82, 17.949], [0.237, 8.651, 16.94], [1.186, 4.655, 14.51], [10.025, 6.645, 14.994], [8.301, -0.46, 16.962], [9.569, 2.26, 16.649], [9.304, 0.516, 12.894], [7.412, 7.375, 15.581], [5.829, 3.468, 12.87], [2.213, 0.284, 14.03], [5.29, 6.708, 19.191], [-0.164, 1.48, 14.728], [1.338, 2.773, 13.75], [3.517, 9.262, 18.518], [4.823, 8.004, 15.549], [0.868, -0.226, 15.626], [8.641, 7.981, 12.529], [1.963, 4.146, 19.628]]}, "run_times": ["melt and quench of 2 cells with the learned potential PET-MAD, 64 runs (166 atoms): 1,982 to 6,646 s each on 4 vCPUs (AMD EPYC, Intel Xeon).", "r²SCAN relaxation, 126 runs (166 atoms): 110 to 870 s each on 16 vCPUs (AMD EPYC, Intel Xeon).", "HSE06 single point, 4 runs (166 atoms): 451 to 991 s each on 16 vCPUs (AMD EPYC, Intel Xeon)."]}